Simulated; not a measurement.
{"formula": "TlTaS3", "space_group": "Pnma", "property": "point defect", "of": {"defect": "F on S's site", "site": ["S", "4c", 0.2461, 0.25, 0.7875]}, "method": {"name": "r²SCAN supercell at one k-point, searched from several starting structures in PBEsol, corrected for its size, and set against HSE06's band edges", "program": "VASP 6.6.1, with our DFT code for the band edges and the permittivity, and pydefect 0.10.1 for the correction"}, "notes": ["Only the nearest neighbours are listed, so longer bonds may be left out."], "caution": "Some of these results are doubtful; see the notes after them.", "values": {"host_band_gap_eV": 1.09, "stable_charges": [1, 0], "transition_levels": [{"charges": "+1/0", "above_valence_band_eV": 1.09, "below_conduction_band_eV": 0.0, "kind": "shallow donor"}], "formation_energy_with_fermi_level_at_valence_band_top_eV": {"+1": -0.73, "0": 0.36, "-1": 2.08}, "formation_energy_with_fermi_level_in_mid_gap_eV": -0.18, "growth_for_these_energies": {"favours_the_defect": "most", "chemical_potentials_from_elements_at_0_K_eV": {"F": -3.67, "S": -0.39}, "in_equilibrium_with": ["solid TlTa₃S₆ (structure by analogy)", "solid Tl₃TaS₄ (structure by analogy)", "solid TlTaF₆ (structure by analogy)"]}}, "structure": {"cell": {"a": 9.34, "b": 3.519, "c": 14.456}, "sites": [["Tl", "4c", 0.0253, 0.25, 0.1726], ["Ta", "4c", 0.3389, 0.25, 0.9305], ["S", "4c", 0.2461, 0.25, 0.7875], ["S", "4c", 0.3082, 0.25, 0.5], ["S", "4c", 0.479, 0.25, 0.0982]], "relaxed_in": "r²SCAN", "starting_structure": "a measured one from the Crystallography Open Database"}, "ground_state": {"method": "r²SCAN", "program": "our DFT code", "energy_above_hull_meV_per_atom": 0, "magnetic_order": "none"}, "notes_on_the_results": {"notes": ["Charges from +1 to −1 were calculated, in a supercell of 60 atoms whose images lie 10.0 Å apart. There, at one mean-value k-point, away from Γ, VASP relaxed twelve defect structures with PBEsol, and then, with r²SCAN, the best at each charge that the defect held. A relaxation stops, often at its first step in the second functional, once it is predicted to gain under 4 meV more in the first or 8 meV in the second, and that gain is counted. One that runs out of steps may have up to 50 meV left. The size correction (after Kumagai and Oba) uses a static permittivity of 20 to over 200 by axis. Of three sites it is on the one that is lowest at a charge of +1, by 0.58 and 0.64 eV in PBEsol. Its other charges were started only there, and on another site its levels may differ.", "Aligned by the mean electrostatic potential, HSE06's valence-band top lies 0.21 eV below r²SCAN's, and its conduction-band bottom 0.16 eV above r²SCAN's, whose gap is 0.73 eV with the supercell's settings. These values leave out spin–orbit coupling, which hardly changes the ground state's gap. Unless it is said below, a deep level stays put while those edges move, so its depth changes by that edge's shift.", "The level (+1/0) is shallow: no deeper state of its electron was found by a search that began in PBEsol, and a hydrogen-like model with a calculated band mass of 0.74 free-electron masses binds it by under 0.01 eV. No negative state was found to be stable in the gap (though the crossing (+1/−1) lies only 0.31 eV inside the conduction band).", "At a charge of +1, it has 1 Ta at 1.92 Å, where S had 1 Ta at 2.24 Å, and lies 0.6 Å off the site.", "At a charge of −1 it or the atoms near it can rearrange, but the best such structure that was found misses being stable by 0.62 eV where it comes nearest: it has 1 Ta at 1.94 Å, where S had 1 Ta at 2.24 Å, and lies 0.6 Å off the site.", "At a charge of −1 the extra electrons spread widely from each of the search's usual starting structures that settled in PBEsol, whose conduction band lies too low. So three distorted starting structures were relaxed again at a k-point where that band lies 0.23 eV higher. The lowest structure that kept those electrons localised was relaxed in r²SCAN at the usual k-point, but gave no such state there. A DX centre isn't ruled out.", "F₂ is taken as no richer than at 1000 K and 1 bar, and all else is at 0 K. With the Fermi level less than 0.73 eV above the valence-band top its energy is below zero, so it would form until it had pushed the Fermi level back.", "The remaining notes are on the crystal's structure and ground state.", "Without spin–orbit coupling, a narrow gap in r²SCAN of a compound of Sb, Te, Hg or Tl can be too wide as well as too narrow."], "on_the_method": {"known_error": "Twenty donors' levels were 0.15 eV from measured ones on average, but the seven deeper than 0.1 eV were 0.4 off and the worst 1.4; formation energies were 0.5 eV off for Schottky and Frenkel pairs, nearly all in halides, and a like calculation of neutral oxygen vacancies was 0.8 eV off."}}, "run_times": {"this_property": ["Our DFT code, r²SCAN single point (20 atoms, 20 k-points): 9 s on 4 vCPUs (AMD EPYC).", "Our DFT code, r²SCAN single point (20 atoms, 84 k-points): 19 s on 4 vCPUs (AMD EPYC).", "Our DFT code, HSE06 single point with band energies (20 atoms, 32 k-points, bands at 3 k-points): 2.1 min on 32 vCPUs (AMD EPYC).", "Our DFT code, HSE06 single point (20 atoms, 32 k-points): 93 s on 32 vCPUs (AMD EPYC).", "Our DFT code, r²SCAN single point with band energies (20 atoms, 48 k-points, bands at 4 k-points): 17 s on 4 vCPUs (AMD EPYC).", "Our DFT code, r²SCAN DFPT Γ-point phonons, permittivity and Born charges with their ground state (20 atoms, 84 k-points, 384-point k-mesh for the density and further k-points of its own for the field's response): 4.6 min on 16 vCPUs (AMD EPYC).", "Our DFT code, r²SCAN DFPT Γ-point phonons with their ground state (20 atoms, 330 k-points): 4.2 min on 16 vCPUs (AMD EPYC).", "pydefect, finite-size charge corrections, 13 runs: 2 to 4 s each on 4 vCPUs (AMD EPYC), summing to 44 s.", "Its runs, timed or not, include those on the perfect crystal, and any on an element, but not those behind its hull of competing phases."]}}